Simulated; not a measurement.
{"formula": "AgCdAlTe3", "space_group": "Cm", "property": "refractive index and optical absorption", "method": {"name": "r²SCAN+rVV10 by independent particles, moved to HSE06's gap, without excitons, local fields, phonons or spin–orbit coupling", "program": "dft", "known_error": "In our tests on 54 crystals with direct gaps over 1.2 eV, it missed the refractive index measured below the gap by 3% on average, while Abbe numbers were about a quarter too high, and absorption near the edge was often only half the measured."}, "notes": ["If p, d or f levels of Te form a band edge, spin–orbit coupling mixes them, which can shrink the spread between polarisations.", "The onsets share the error of HSE06's gap. In our tests on 80 compounds of Cu or Ag, HSE06 missed the measured gap by 0.35 eV on average, and was usually too narrow.", "The remaining notes are on the crystal's structure and ground state.", "r²SCAN+rVV10 puts Cu's and Ag's filled d levels too high, so such a compound's gap is typically 0.6 to 1.1 eV too narrow, and can close."], "caution": "Some of these results are doubtful; see the notes after them.", "structure": {"cell": {"a": 14.83, "b": 4.424, "c": 6.44, "beta": 115.73}, "sites": [["Ag", "2a", 0, 0, 0], ["Cd", "2a", 0.3284, 0, 0.3257], ["Al", "2a", 0.6596, 0, 0.6422], ["Te", "2a", 0.1603, 0, 0.8836], ["Te", "2a", 0.5016, 0, 0.2561], ["Te", "2a", 0.8243, 0, 0.59]], "relaxed_in": "r²SCAN+rVV10", "starting_structure": "a calculated one, made by putting other elements into a structure from the Materials Project or the Crystallography Open Database and relaxing it with the learned potential PET-OMat"}, "values": {"refractive_index_at_long_wavelengths": 2.73, "electronic_permittivity": 7.46, "refractive_index_at_589_nm": 3.05, "refractive_index_at_589_nm_by_polarisation": {"along b": 2.86, "at 15° from a": 3.11, "at 11° from c": 3.16}, "birefringence_at_long_wavelengths": 0.05, "birefringence_at_589_nm": 0.3, "abbe_number": null, "onset_of_direct_absorption_at_1_per_μm_eV": 1.6, "onset_above_band_gap_eV": 0.28, "onset_of_direct_absorption_at_10_per_μm_eV": 2.79, "direct_absorption_at_589_nm_per_μm": 3.2, "efficiency_of_an_ideal_solar_cell_0.5_μm_thick_by_direct_absorption_percent": 26.1}, "ground_state": {"method": "r²SCAN+rVV10", "program": "dft", "energy_above_hull_meV_per_atom": 19, "magnetic_order": "none"}, "notes_on_the_results": {"notes": ["Every transition is moved up by 0.40 eV, which makes the least direct gap 1.34 eV, as in HSE06. That is also its band gap, to within 0.02 eV.", "The transition across r²SCAN+rVV10's least direct gap, at Γ, is allowed: its Kane energy 2|p|²/m is 1.8 eV, as a mean over polarisations.", "Some polarisation reaches 1 per μm at 1.37 eV, and at 1.89 eV all of them do, a spread of 0.52 eV.", "Up to 8 eV, the mean ε₂, smoothed, has peaks of 12 at 4.6 eV and 12 at 5.3 eV.", "Light of 589 nm lies above the direct gap, so the index there is the real part of a complex one, which we haven't tested and which can change fast with the wavelength. The mean index rises by 0.2345 from 656 to 486 nm, for an Abbe number of 8.7, which doesn't count, since the crystal absorbs at or near those wavelengths.", "Sunlight (AM1.5G) offers 35.3 mA/cm² above the band gap of 1.33 eV, of which a film 500 nm thick on a mirror, with no reflection at its front, absorbs 27.7. With only the radiative loss of a perfect absorber with that gap, a film's efficiency would be 26.1%.", "Spin–orbit coupling, which is left out, narrows the least direct gap by 0.13 eV, and may move the onsets by as much."]}, "run_times": {"this_property": ["HSE06 single point with band energies (6 atoms, 72 k-points, bands at 2 k-points): 59 s on 16 vCPUs (AMD EPYC).", "HSE06 single point (6 atoms, 72 k-points): 43 s on 16 vCPUs (AMD EPYC).", "r²SCAN+rVV10 single point with independent-particle optics, 2 runs (6 atoms, 200 k-points): 33 s (1 k-point for the optics, 11 empty bands) and 5.0 min (34 empty bands) on 4 vCPUs (AMD EPYC).", "Together these used 49 vCPU-minutes."]}}